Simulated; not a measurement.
{"formula": "HgP2", "space_group": "Pna2_1", "property": "surface energy and band edges", "of": {"face": "(1 1 0)", "termination": "Hg, with HgP2 at 1.05 Å beneath it as cut"}, "method": {"name": "r²SCAN on a slab, with HSE06 for the band edges that are marked so", "program": "dft", "known_error": "In our tests on ten faces, ionisation energies were on average 0.4 eV off in HSE06 and 0.8 in r²SCAN, and up to 1.1 and 1.7 too low (MgO), and seven faces' affinities 0.3 and 0.4 eV off on average, and up to 0.9 and 1.2; the surface energy is untested."}, "notes": ["The cut breaks 10.3 Hg–P (2.56 to 2.67 Å) bonds per nm², for the two new faces together.", "The slab is bare and stoichiometric. A learned potential (PET-OMat) chose its cut and starting positions, from which r²SCAN relaxed it, with its middle held. A reconstruction may have been missed.", "The values leave out spin–orbit coupling.", "The remaining notes are on the crystal's structure and ground state.", "The gap in r²SCAN is typically 20 to 30% too narrow, by our tests."], "caution": "Some of these results are doubtful; see the notes after them.", "values": {"surface_energy_J_per_m2": 0.36, "ionisation_energy_eV": 4.95, "electron_affinity_eV": 3.5, "ionisation_energy_hse06_eV": 5.16, "electron_affinity_hse06_eV": 3.25, "gap_at_face_eV": 1.45, "tensile_surface_stress_averaged_over_directions_N_per_m": 0.0, "outer_atoms_move_out_from_slab_middle_A": {"Hg": -0.97}}, "structure": {"cell": {"a": 9.863, "b": 5.447, "c": 5.154}, "sites": [["Hg", "4a", 0.1582, 0.1092, 0], ["P", "4a", 0.0082, 0.7289, 0.1547], ["P", "4a", 0.1195, 0.437, 0.3492]], "relaxed_in": "r²SCAN", "starting_structure": "a calculated one from the Open Quantum Materials Database", "slab": {"atoms": 60, "thickness_A": 23.8, "surface_cell": {"a": 5.15, "b": 11.27, "gamma": 90.0}}}, "ground_state": {"method": "r²SCAN", "program": "dft", "energy_above_hull_meV_per_atom": 0, "magnetic_order": "none"}, "notes_on_the_results": {"notes": ["Relaxing moves Hg atoms by up to 1.0 Å, so the values are of a face that has rearranged, and may no longer end as it was cut."]}, "run_times": {"this_property": ["The learned potential PET-OMat, first guess at the structure, which DFT may not use (12 atoms): 8 s on 4 vCPUs (AMD EPYC).", "The learned potential PET-OMat, screening and relaxations of candidate slabs, 3 runs (at most 128 atoms): from 41 s (1 face) to 5.2 min (13 faces) on 16 vCPUs, summing to 6.8 min.", "r²SCAN relaxation in a fixed cell, 9 runs (cell with vacuum): from 20 s (24 atoms, 12 k-points, 6 steps) to 2.2 min (36 atoms, 28 k-points, 7 steps) on 16 vCPUs (AMD EPYC), summing to 8.2 min.", "r²SCAN single point, 11 runs: from 17 s (24 atoms, 18 k-points, cell with vacuum) to 2.0 min (36 atoms, 66 k-points, cell with vacuum) on 16 vCPUs (AMD EPYC), summing to 8.8 min.", "r²SCAN single point, 8 runs: from 7 s (12 atoms, 60 k-points) to 94 s (36 atoms, 6 k-points, cell with vacuum) on 4 vCPUs, summing to 3.6 min.", "r²SCAN single point with band energies, 3 runs (cell with vacuum): from 76 s (36 atoms, 16 k-points, bands at 38 k-points) to 86 s (60 atoms, 8 k-points, bands at 18 k-points) on 16 vCPUs (AMD EPYC), summing to 4.1 min.", "r²SCAN single point with band energies, 2 runs (12 atoms, bands at 1 k-point): 8 s (32 k-points) and 10 s (64 k-points) on 4 vCPUs (AMD EPYC).", "HSE06 single point with band energies (12 atoms, 64 k-points, bands at 4 k-points): 42 s on 16 vCPUs (AMD EPYC).", "HSE06 single point, 4 runs (cell with vacuum): from 3.6 min (24 atoms, 9 k-points) to 13 min (36 atoms, 6 k-points) on 16 vCPUs (AMD EPYC), summing to 32 min.", "Together these used 16 vCPU-hours.", "These runs were for 4 cuts of its faces together."]}}